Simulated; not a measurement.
{"formula": "KBaAs", "space_group": "P6_3/mmc", "property": "relaxed structure and formation energy", "method": {"name": "r²SCAN+rVV10", "program": "dft"}, "notes": ["A learned potential took the relaxation's first steps, and DFT finished it. No distortion of lower symmetry was looked for, except any that an order of spins or orbitals brings, so the crystal may be unstable against one.", "The hull is built from a list of measured and predicted phases of these elements, in the same method. Most of those were relaxed by a learned potential and then loosely by DFT, which in a few left the potential's cell as it was.", "The formation energy is relative to bcc K, bcc Ba and grey As."], "caution": "Some of these results are doubtful; see the notes after them.", "structure": {"cell": {"a": 5.668, "c": 7.064}, "sites": [["K", "2a", 0, 0, 0], ["Ba", "2c", "1/3", "2/3", 0.25], ["As", "2d", "1/3", "2/3", 0.75]], "relaxed_in": "r²SCAN+rVV10", "before_relaxation": {"source": "a calculated one from the Open Quantum Materials Database", "space_group": "Pnma", "cell": {"a": 8.673, "b": 5.484, "c": 9.679}, "sites": [["K", "4c", 0.0144, 0.25, 0.1725], ["Ba", "4c", 0.1584, 0.25, 0.5883], ["As", "4c", 0.2772, 0.25, 0.9076]]}}, "values": {"formation_energy_eV_per_atom": -1.015, "energy_above_hull_meV_per_atom": 0, "cohesive_energy_eV_per_atom": 3.09, "band_gap_eV": 0.89, "gap_is_direct": false, "least_direct_gap_eV": 1.08, "density_g_per_cm3": 4.25, "volume_Å3_per_atom": 32.75, "magnetic_order": "none", "dimensions_of_bonding": 3, "is_polar": false, "nearest_neighbours_Å": {"Ba–As": 3.27, "K–K": 3.53}, "neighbours": {"K": "2 K at 3.53 Å, 6 Ba at 3.72 Å and 6 As at 3.72 Å [KAs₆ octahedron, angles 81 to 99°]", "Ba": "5 As (3 at 3.27 and 2 at 3.53 Å) and 6 K at 3.72 Å [BaAs₅ trigonal bipyramid]", "As": "5 Ba (3 at 3.27 and 2 at 3.53 Å) and 6 K at 3.72 Å"}, "lowest_mixture_of_other_formulas": [{"formula": "Ba3As2", "space_group": "I-42d", "share_of_atoms": 0.556, "formation_energy_eV_per_atom": -1.353, "structure_is_by_analogy": true}, {"formula": "K3As", "space_group": "P6_3/mmc", "share_of_atoms": 0.444, "formation_energy_eV_per_atom": -0.468, "structure_is_from": "the Materials Project"}], "energy_above_that_mixture_meV_per_atom": -55}, "notes_on_the_results": {"notes": ["The crystal's relaxation moved far from the starting structure.", "The crystal's relaxation began in space group Pnma with 12 atoms in the primitive cell, and ended within 0.03 Å of the higher symmetry of space group P6_3/mmc.", "Through its 5 As, Ba shares edges with 6 Ba, and corners with 8 Ba (Ba–As–Ba 120 to 180°). That count leaves out K.", "Another structure of this formula, one from Alexandria in space group Pnma, lies 32 meV per atom above the crystal.", "The relaxed crystal is itself among the listed phases, one built by analogy with a form of KBaSb.", "No moments survive from a start with parallel spins.", "The band gap is indirect, from Γ to K. The least direct gap lies at Γ.", "At its size, the gap in r²SCAN+rVV10 is typically 20 to 40% too narrow, by our tests, and can be under half the real one."], "on_the_method": {"known_error": "On compounds with a large volume per atom in our tests, it missed measured formation enthalpies by 0.06 eV per atom and volumes by 1.7% on average. Its competing phases and elements may have used any of our builds. Put on one zero, their energies agreed within 0.13 meV per atom in nine of ten, but about one magnetic run in fifty ended in another state."}}, "run_times": {"relaxation_and_ground_state": ["The learned potential PET-MAD, first guess at the structure, which DFT may not use (12 atoms): 12 s on 4 vCPUs (AMD EPYC).", "r²SCAN+rVV10 single point, 3 runs: from 11 s (6 atoms, 4×4×4 k-mesh, spin-polarised) to 24 s (12 atoms, 24 k-points, spin-polarised) on 4 vCPUs (Intel Xeon), summing to 47 s.", "r²SCAN+rVV10 relaxation, 3 runs (12 atoms): from 6 s (48 k-points, 3 steps) to 24 s (24 k-points, 11 steps) on 16 vCPUs, summing to 36 s.", "r²SCAN+rVV10 relaxation (6 atoms, 4×4×4 k-mesh, 2 steps): 10 s on 4 vCPUs (Intel Xeon).", "r²SCAN+rVV10 single point with band energies, 3 runs (6 atoms, 180 k-points): from 14 s (bands at 14 k-points) to 16 s (bands at 12 k-points) on 4 vCPUs (Intel Xeon), summing to 46 s.", "Together these used 17 vCPU-minutes."]}}